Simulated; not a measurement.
{"property": "XPS core-level shifts at a defect", "host": "Hf₀.₅Zr₀.₅O₂ in hafnia's polar orthorhombic form, with Hf and Zr in alternate (001) planes", "formula": "HfZrO4", "space_group": "Pc", "defect": "Ti on a site of Hf next to an interstitial H", "symbol": "Ti_Hf–H_i(+1)", "charge": 1, "series": ["Core-level shifts of Ti in Hf₀.₅Zr₀.₅O₂ in hafnia's polar orthorhombic form, with Hf and Zr in alternate (001) planes", "Core-level shifts of the host's atoms around a guest on a site of Hf next to an interstitial H in Hf₀.₅Zr₀.₅O₂ in hafnia's polar orthorhombic form, with Hf and Zr in alternate (001) planes"], "method": "Every value is calculated by DFT, and not measured, in the plane-wave PAW program VASP 6.6.1. The cell has 144 sites, on a lattice from r²SCAN in our DFT code, with one mean-value k-point, a cutoff of 410 eV and the PAW files H, Hf_sv_GW, O, Ti_sv and Zr_sv. The start is the lowest state of this charge in an earlier search of many sites, shapes and spins, in r²SCAN and HSE06. Its relaxation is in the meta-GGA r²SCAN, as a closed shell. That state's bonds, charges and core levels are used to choose at most three atoms, within 5.5 Å of the defect. On that structure, r²SCAN, the screened hybrid HSE06 and the GGA PBEsol give each one's binding energy as the difference of two total energies (ΔSCF), without and with a whole core hole. Its electron leaves the cell, the valence electrons relax, and the atoms and the other core electrons are held. The hole has no spin, and there is no spin–orbit coupling. Such an energy holds a constant of the PAW file, so only its shift is given, from a reference in the same supercell. Our own code aligns each cell with the perfect one by its far atoms' core levels, and takes out the potential of a charged defect's images, as Kumagai and Oba's point charges (Phys. Rev. B 89, 195205) in the crystal's calculated static permittivity. Bader charges are from critic2, with the smooth valence density summed in the whole density's basins, so they can differ from all-electron ones. The warm-ups start from neutral atoms' density, which in a charged cell draws a harmless warning from VASP's mixer (BRMIX).", "definitions": "A positive shift is to a higher binding energy. It's that between two peaks of one sample, with one Fermi level, in the limit of few defects. A defect that moves the Fermi level also moves all the peaks together, which isn't counted. A charged defect's own potential is counted, with no screening by free carriers or by a nearby defect of the other sign. The initial-state part is from the Kohn–Sham core level in the ground state, and the screening part is the rest, which is negative where the electrons screen the hole better than at the reference. The final state is the one that an SCF with a closed shell reached, and there are no satellites, widths or intensities. Few atoms lie beside a dilute defect, so a shift doesn't show that its peak could be seen. A small v is a vacancy.", "lab_check": "This method missed its lab check, whose mark was a mean miss of 25%. On 36 shifts of a host's atom with one or two known bonds changed, r²SCAN's mean miss was 0.63 eV, or 56% of the measured shifts' mean size (59% in HSE06 and 52% in PBEsol). Of the 34 that were measured at 0.3 eV or more, it gave 33 the right sign and 1 almost no shift, but it gave the smaller shift of Si–H in silicon the wrong sign. All are lines of O, C, Si, Ge or As, so no metal's line was checked, and none was measured at a lone defect in a bulk crystal. They are of the same bond at a surface, at an interface or in a film, where its strain, screening and charge differ. Our shift was too large in 13 of the 14 where our defect was charged (mostly O–H), and too small in 15 of the 22 where it was neutral. On 6 shifts between two forms of a guest, mostly in heavily doped or implanted samples, r²SCAN's mean miss was 2.55 eV (89%), with every sign right. Most of that miss is from two shifts in SiO₂ between forms of opposite charge, which it made about 2.5 times too large.", "known_error": "In our tests in r²SCAN, a cell about twice as large moved 35 shifts at 16 charged defects by a mean 0.02 eV (1.5% of their mean size) and at most 0.08, and 12 shifts at 6 neutral ones by a mean 0.04 eV (6%) and at most 0.15, at a deep defect in silicon. A cutoff of 600 eV with harder PAW files for the light elements moved 20 shifts by a mean 0.01 eV (0.7%). Like atoms' core levels in the perfect cells differ by up to 0.04 eV, and mostly by under 0.01, so a shift of under 0.1 eV means little. Searching 61 defects again, with three times the random moves, found a lower state at 7 of their 183 stable charges (4%).", "notes": ["H has no core level.", "In our tests on a few gas molecules, this PAW file for Hf, with its frozen core, made Hf 4f shifts from the HfO₂ molecule's line about 0.3 eV (19%) larger than all-electron ΔSCF's in PySCF."], "lines": [{"line": "Ti 2p", "atom": "Ti2", "which": "the defect's own Ti", "neighbours_in_r²SCAN": "7 O at 1.97 to 2.23 Å and 1 H at 2.34 Å", "Bader_charge_in_r²SCAN_e": 2.33, "against": "the line of Ti_Hf(0) in the same crystal", "shift_eV": {"r²SCAN": 0.34, "HSE06": 0.37, "PBEsol": 0.33}, "agreement_between_methods": "The three methods agree on the sign. They span 0.04 eV, or 12% of their mean size.", "parts_in_r²SCAN_eV": {"initial_state": 0.41, "screening": -0.07}, "alignment_and_images_included_in_r²SCAN_eV": 0.15, "reference_sites_in_r²SCAN": [{"neighbours": "7 O at 1.87 to 2.41 Å", "Bader_charge_e": 2.32}]}, {"line": "O 1s", "atom": "O3", "which": "an O that is bonded to H, and is on or near a site of its own, 1.0 Å from the nearest part of the defect", "neighbours_in_r²SCAN": "1 H at 0.97 Å, 1 Ti at 2.12 Å, 1 Hf at 2.29 Å and 1 Zr at 2.39 Å", "Bader_charge_in_r²SCAN_e": -1.33, "against": "the line of O on the same kind of site in the perfect crystal", "shift_eV": {"r²SCAN": 2.24, "HSE06": 2.29, "PBEsol": 2.04}, "shift_from_the_mean_line_of_all_its_sites_eV": {"r²SCAN": 2.02, "HSE06": 2.05, "PBEsol": 1.81}, "agreement_between_methods": "The three methods agree on the sign. They span 0.25 eV, or 11% of their mean size.", "parts_in_r²SCAN_eV": {"initial_state": 1.72, "screening": 0.52}, "alignment_and_images_included_in_r²SCAN_eV": 0.11, "reference_sites_in_r²SCAN": [{"share": 0.25, "neighbours": "2 Hf at 2.12 to 2.24 Å and 2 Zr at 2.15 to 2.26 Å", "Bader_charge_e": -1.34, "shift_from_the_mean_eV": 0.21}, {"share": 0.25, "neighbours": "2 Hf at 2.13 to 2.25 Å and 2 Zr at 2.13 to 2.26 Å", "Bader_charge_e": -1.34, "shift_from_the_mean_eV": 0.23}, {"is_this_atom's": true, "share": 0.25, "neighbours": "2 Hf at 2.04 to 2.13 Å and 1 Zr at 2.17 Å", "Bader_charge_e": -1.32, "shift_from_the_mean_eV": -0.22}, {"share": 0.25, "neighbours": "2 Zr at 2.04 to 2.16 Å and 1 Hf at 2.13 Å", "Bader_charge_e": -1.32, "shift_from_the_mean_eV": -0.22}]}, {"line": "Hf 4f", "atom": "Hf14", "which": "of the Hf at and around the defect, the one with the largest initial-state shift, which is on or near a site of its own, 2.7 Å from the nearest part of the defect", "neighbours_in_r²SCAN": "7 O at 2.02 to 2.29 Å", "Bader_charge_in_r²SCAN_e": 2.65, "against": "the line of Hf in the perfect crystal", "shift_eV": {"r²SCAN": 0.21, "HSE06": 0.22, "PBEsol": 0.2}, "agreement_between_methods": "The three methods agree on the sign. They span 0.02 eV, or 10% of their mean size.", "parts_in_r²SCAN_eV": {"initial_state": 0.2, "screening": 0.01}, "alignment_and_images_included_in_r²SCAN_eV": 0.1, "reference_sites_in_r²SCAN": [{"neighbours": "7 O at 2.04 to 2.25 Å", "Bader_charge_e": 2.66}]}], "structure_in_r²SCAN": {"shape": "One H lies between the sites, with 1 O at 0.97 Å. One Ti lies on a 7-fold site of Hf, with 7 O at 1.97 to 2.23 Å and 1 H at 2.34 Å. Those two atoms are 2.34 Å apart.", "largest_force_eV_per_Å": 0.03, "triplet_above_the_closed_shell_at_this_structure_and_k_point_eV": 3.64, "nearest_and_most_shifted_atoms": {"columns": "atom, x, y and z (Å from the defect's middle), Bader charge (e), and initial-state shift (eV; Hf 4f, O 1s, Ti 2p and Zr 3d) from its own site in the perfect crystal, or for one of the defect's own atoms from its reference", "rows": ["H1 -0.069 -1.155 -0.167 +0.63 –", "Ti2 0.069 1.156 0.167 +2.33 +0.41", "O3 -0.828 -0.643 -0.499 -1.33 +1.72", "O4 1.004 2.330 -1.104 -1.28 +0.42", "O5 -1.326 1.943 1.321 -1.28 +0.35", "O6 1.221 2.332 1.343 -1.29 +0.47", "O7 0.471 0.010 1.834 -1.28 +0.24", "O8 0.994 -2.661 -1.153 -1.35 +0.26", "O9 1.658 -0.003 -0.549 -1.29 +0.28", "O10 -1.564 1.917 -1.146 -1.31 +0.14", "Zr11 -0.342 -1.770 -2.551 +2.65 +0.18", "O12 1.223 -2.695 1.354 -1.34 +0.12", "O13 -1.612 -3.010 -1.166 -1.35 +0.22", "Hf14 -2.721 -1.758 0.138 +2.65 +0.20", "Hf15 2.629 -1.719 0.097 +2.65 +0.15", "O16 -1.396 -3.077 1.355 -1.34 +0.13", "O17 1.225 -2.725 -3.729 -1.34 +0.24"]}, "references": {"Ti_Hf(0)": "One Ti lies on a 7-fold site of Hf, with 7 O at 1.87 to 2.41 Å."}, "primitive_cell_Å": ["0.0000 5.0511 0.0000", "-0.0077 0.0000 5.0781", "5.2654 0.0000 -0.0080"], "supercell_matrix": [[-2, 1, -1], [1, -2, -1], [-1, -2, 1]], "nearest_image_Å": 12.5}, "run_times": ["r²SCAN relaxation in VASP, with core levels and a triplet's single point, 2 runs (144 to 145 atoms): 2,182 to 2,605 s each on 16 vCPUs (AMD EPYC, Intel Xeon).", "r²SCAN relaxation of the perfect cell in VASP, with core levels (144 atoms): 748 s on 16 vCPUs (AMD EPYC).", "r²SCAN single point in VASP, and its Bader charges in critic2, 3 runs (144 to 145 atoms): 243 to 267 s each on 16 vCPUs (AMD EPYC, Intel Xeon).", "r²SCAN single points without a core hole and with each, in VASP, from a semilocal warm-up, 4 runs (144 to 145 atoms): 438 to 1,168 s each on 16 vCPUs (AMD EPYC).", "HSE06 single point without a core hole, in VASP, from a semilocal warm-up, 3 runs (144 to 145 atoms): 1,276 to 1,858 s each on 16 vCPUs (AMD EPYC).", "HSE06 single point with a core hole, in VASP, from a semilocal warm-up, 9 runs (144 to 145 atoms): 953 to 10,528 s each on 16 vCPUs (AMD EPYC, Intel Xeon).", "PBEsol single points without a core hole and with each, in VASP, from a semilocal warm-up, 4 runs (144 to 145 atoms): 208 to 718 s each on 16 vCPUs (AMD EPYC).", "PBEsol single point without a core hole, in VASP, from a semilocal warm-up (144 atoms): 122 s on 16 vCPUs (AMD EPYC)."]}